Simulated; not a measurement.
{"step": "Ru(MeCp)2* → Ru(cyclo[C(CH2)CHCHCHCH])(MeCp)* + H*", "covered_by": "H*, 16 in the cell, or 10.1 a nm²", "abbreviations": {"MeCp": "methylcyclopentadienyl, C6H7"}, "face": "Ru(0001)", "about": "Part of a network of reactions for the thermal atomic layer deposition of Ru on itself. The slab was cut from the crystal at rev-vdW-DF2's lattice (a = 2.711, c = 4.276 Å), and is 6.4 Å thick, with its lowest 50% of atoms held. In rev-vdW-DF2's tests of this slab with Cl, CO and an adatom, a finer k-mesh than the energies' moved an energy of adsorption by up to 0.01 eV (0.5%), a wider cell (where the site was the same) by 0.01 eV (0.6%), and more held layers by 0.07 eV (3.3%), where the percentages are of those energies' mean size.", "method": "Plane-wave PAW DFT in our DFT code. rev-vdW-DF2 made the structures and vibrations, from starts that learned potentials proposed, and r²SCAN+rVV10, optB88-vdW and RPBE are single points on those structures. optB88-vdW is close kin to rev-vdW-DF2, so their agreement shows little. RPBE has no dispersion, so it binds large fragments too weakly, to the slab and to each other. A star marks what is adsorbed. Energies are electronic, with no zero-point energy unless they say so. PET-MAD ran with D3 dispersion. The slab is Ru100, with its lowest 50 atoms held, in a cell of 1.59 nm² by 27.5 Å, with a dipole correction. Its k-mesh is 2×2 shifted for structures and 3×3 shifted for energies, which are extrapolated from a Gaussian smearing of 0.2 eV. Each energy had a search for lower electronic states. rev-vdW-DF2's also tested for a magnet, and the other methods have spin only where it found one. In a bond or a structure the slab's atoms are marked (s) and the layer's (l), and z is from the slab's highest atom under the layer alone. Atoms count as bonded within 1.22 times the sum of their covalent radii plus 0.1 Å, and hollows of different stacking aren't told apart. Wavenumbers are with the slab held still, so by the reduced mass the stretch of a bond to one of its atoms is too low, by up to about half where that atom is much the lighter. The layer is held still too, so the stretch of a heavy atom's bond to one of its light atoms can be several times too low. The layer's copies are spectators, and whatever the equation names is added to them. Every structure has that same count, which stay whole on the slab but are arranged anew, and its energy is taken against the layer alone, as its own search arranged it, which needn't be the lowest way. What is added can squeeze the spectators into the rest of a small cell, which can cost more than on a wide face at this coverage. Only a metal atom that is added, bare or in a complex, may bond to spectators, and not if one of its ligands is their like. Any other bond to one counts as another species, and so as another step. Whether such a layer would form, or last at a process's temperature, isn't tested here. Each reactant and product is at its lowest found, in a cell of its own with the whole layer. But Ru(MeCp)2* was sought by landing the free molecule, so a lower form may lie behind a barrier. A path may pass through such a form, and the values still count from the given one.", "the_layer_alone_in_rev-vdW-DF2": {"copies_by_their_bonds": {"H to 3 Ru": 16}}, "search": "The learned potential PET-MAD began 18 scans and 40 guesses with the bonds half made, tried tops in 64 further arrangements of the spectators, and refined the lowest. DFT tried 3 of its lowest paths, and a lower one may exist. Moves between sites, of the spectators too, are taken to be faster than the step.", "known_errors": ["Against 15 barriers of small molecules on Ru, Rh, Ir and NiAl, derived from measurements (three are those of functionals that match molecular beams, one of them RPBE), the mean absolute error was 0.41 eV (46% of the mean size) in rev-vdW-DF2, 0.50 (55%) in r²SCAN+rVV10, 0.35 (39%) in optB88-vdW and 0.16 (18%) in RPBE. On average rev-vdW-DF2 put the 7 from the gas 0.56 eV (77%) too low, the 5 splittings on the surface 0.29 eV (31%) too low and the 3 recombinations 0.28 eV (22%) too high. In rev-vdW-DF2, 29 differences between them of over 0.2 eV (0.87 on average) were 58% off, and 86% had the right sign. So rev-vdW-DF2 missed our pass mark (0.2 eV and 25%, with differences under 50% off and 85% right in sign). RPBE met it. Trends between faces are barely tested. No measured case had a halogen, a precursor or a large ligand, or was on Mo or a silicide.", "In all 26 whole reactions that were checked against tabulated enthalpies (of metal halides, carbonyls and RuO₄), all four methods put the way from the gaseous precursor to the film too far uphill, by a mean 1.6 to 1.9 eV a molecule (47% to 57% of the mean size). Their spread doesn't show this error, and how it's shared among the steps is unknown.", "That check is of clean faces. Among spectators only two values were checked, water's binding among O on Ru and CO's barrier to burning among O on Rh (with 0.44 of a layer, against the measured 0.5), and the mean absolute error was 0.18 eV (20% of the mean size) in rev-vdW-DF2, 0.33 (37%) in r²SCAN+rVV10, 0.18 (21%) in optB88-vdW and 0.27 (30%) in RPBE. These are too few for a pass.", "A lower arrangement may exist. A fragment that is no step's reactant has seldom had such a start.", "Of 161 random states and tops on covered faces, a search twice as long from another seed found one lower by over 0.1 eV for 29 (18%), by 1.12 eV at most, and only a higher one for 25. It found one for 1 of the 2 that had none.", "In 14 random cases with no spin in the narrower cells, VASP's r²SCAN+rVV10 gave the saddles' heights over their two ends within 0.008 eV of this program's on average (1.0% of their mean size), and 0.04 eV at worst."], "outcome": "The top is a saddle that was converged on DFT's forces, with a negative curvature along its mode. DFT relaxations from its two sides gave the structures before and after it. Those could stop at 0.05 eV/Å, so either may be a shelf and no true minimum.", "top_above_the_reactants_eV": {"covered": {"rev-vdW-DF2": 0.56, "r²SCAN+rVV10": 0.52, "optB88-vdW": 0.66, "RPBE": 0.8, "range": "0.28 eV, 44% of their mean size (0.14 eV without RPBE)"}, "clean": {"rev-vdW-DF2": 0.43, "r²SCAN+rVV10": 0.41, "optB88-vdW": 0.55, "RPBE": 0.7}}, "top_above_the_free_molecule_eV": {"covered": {"rev-vdW-DF2": -0.55, "r²SCAN+rVV10": -0.93, "optB88-vdW": -0.45, "RPBE": 1.5, "range": "2.43 eV, 283% of their mean size (0.48 eV without RPBE)", "signs": "differ, but only by RPBE's"}, "clean": {"rev-vdW-DF2": -0.86, "r²SCAN+rVV10": -1.23, "optB88-vdW": -0.72, "RPBE": 1.19}}, "rise_of_the_top_from_the_clean_face_eV": {"rev-vdW-DF2": 0.31, "r²SCAN+rVV10": 0.3, "optB88-vdW": 0.27, "RPBE": 0.32, "range": "0.05 eV, 17% of their mean size (0.04 eV without RPBE)", "signs": "agree"}, "rates": {"about": "By transition-state theory, at kT/h over the highest in free energy of the top and the two sides, with no tunnelling, diffusion or count of equivalent paths. Where two fragments meet, a constant is per site, and is to be multiplied by both coverages. The adsorbate's atoms vibrate harmonically on a rigid slab, with imaginary modes and those under 50 cm⁻¹ raised to that, which understates the entropy of what is loosely bound. They leave out the layer's own vibrations and the entropy of its arrangements. The products apart have no energy here, so no rise to them is counted.", "°C": [200, 300, 400], "forward": {"rev-vdW-DF2_zero_point_change_to_the_top_eV": -0.13, "rev-vdW-DF2_prefactor_over_the_top_at_300_°C_per_s": "4.4e+12", "log10_rate_constant_per_s": {"rev-vdW-DF2": [8.0, 8.9, 9.5], "r²SCAN+rVV10": [8.4, 9.2, 9.8], "optB88-vdW": [6.9, 8.0, 8.7], "RPBE": [5.5, 6.8, 7.7], "range": [2.9, 2.4, 2.1], "range_without_RPBE": [1.5, 1.2, 1.1]}}, "from_the_gas": {"about": "Of an ideal gas that is trapped at every collision, and then either leaves or takes this step, on 15 sites a nm². It assumes a free way to where the path begins, which may be a ready hole in the layer, so the real chance may be orders of magnitude lower.", "collisions_per_site_and_s_at_10_Pa": [5000.0, 4600.0, 4200.0], "log10_chance_per_collision_if_the_way_in_is_free": {"rev-vdW-DF2": [0.0, 0.0, -0.1], "r²SCAN+rVV10": [0.0, 0.0, 0.0], "optB88-vdW": [0.0, -0.2, -0.5], "RPBE": [-19.5, -16.8, -14.9], "range": [19.5, 16.8, 14.9], "range_without_RPBE": [0.0, 0.2, 0.5]}}}, "in_rev-vdW-DF2": {"apart": {"Ru(MeCp)2*": "C to 1 Ru (×2); C to 2 Ru; H to 1 Ru", "H*": "H to 3 Ru"}, "along_the_path": {"before": {"eV_against_the_top_on_the_structures_mesh": -0.31, "parting_C15–H18_Å": 1.12, "bonded": "no bond to the slab"}, "top": {"eV_against_the_top_on_the_structures_mesh": 0.0, "parting_C15–H18_Å": 1.46, "bonded": "C to 1 Ru (×3); H to 1 Ru"}, "after": {"eV_against_the_top_on_the_structures_mesh": -0.64, "parting_C15–H18_Å": 2.46, "bonded": "C to 1 Ru (×3); H to 3 Ru"}}, "at_the_top": {"bonds_to_the_slab_Å": {"C15–Ru(s)": [2.32], "H18–Ru(s)": [1.72], "C20–Ru(s)": [2.39], "C26–Ru(s)": [2.36]}, "own_bonds_Å": {"Ru1–C6": 2.17, "C2–C6": 1.5, "Ru1–C7": 2.17, "C6–C7": 1.44, "Ru1–C9": 2.18, "C7–C9": 1.44, "Ru1–C11": 2.18, "C9–C11": 1.43, "Ru1–C13": 2.17, "C6–C13": 1.44, "C11–C13": 1.44, "Ru1–C19": 2.24, "C15–C19": 1.47, "Ru1–C20": 2.23, "C19–C20": 1.46, "Ru1–C22": 2.19, "C20–C22": 1.46, "Ru1–C24": 2.19, "C22–C24": 1.45, "Ru1–C26": 2.22, "C19–C26": 1.47, "C24–C26": 1.46}, "bader_charge_e": -0.02, "bader_charges_e": {"Ru1": 0.62, "C2": 0.05, "C6": -0.07, "C7": -0.11, "C9": -0.1, "C11": -0.1, "C13": -0.11, "C15": -0.11, "C19": -0.1, "C20": -0.2, "C22": -0.16, "C24": -0.16, "C26": -0.21}, "work_function_eV": {"the_layer_alone": 5.28, "with_it": 3.86}, "wavenumbers_cm-1": "924i 22 38 40 73 76 80 103 139 163 180 228 281 304 309 328 354 371 403 414 424 467 475 550 580 593 612 637 718 739 774 782 785 810 811 819 828 842 866 876 906 960 962 972 1010 1011 1013 1019 1027 1043 1093 1167 1194 1215 1218 1266 1297 1306 1332 1361 1372 1374 1378 1412 1435 1444 1457 1728 2937 2955 2997 3025 3037 3102 3109 3124 3128 3135 3137 3146 3147", "to_the_nearest_spectators_Å": ["H25–H(l) 2.52", "H23–H(l) 2.55", "H18–H(l) 2.61"], "structure_Å": "Ru1 0.00 0.00 4.16; C2 2.35 -1.38 5.98; H3 3.15 -0.83 5.47; H4 2.24 -2.36 5.50; H5 2.68 -1.55 7.02; C6 1.07 -0.61 5.95; C7 -0.26 -1.16 5.97; H8 -0.50 -2.22 5.98; C9 -1.20 -0.08 5.98; H10 -2.29 -0.18 5.99; C11 -0.47 1.14 5.96; H12 -0.90 2.14 5.95; C13 0.93 0.82 5.94; H14 1.75 1.54 5.92; C15 -2.39 1.23 2.30; H16 -3.10 0.72 2.97; H17 -2.33 2.29 2.57; H18 -3.44 0.95 1.33; C19 -1.09 0.54 2.29; C20 -0.87 -0.90 2.33; H21 -1.65 -1.65 2.51; C22 0.57 -1.16 2.39; H23 1.03 -2.13 2.54; C24 1.25 0.13 2.37; H25 2.31 0.29 2.51; C26 0.23 1.18 2.29; H27 0.42 2.24 2.47; Ru(s) -2.46 1.38 -0.02; Ru(s) -1.10 -1.00 -0.06; Ru(s) 0.27 1.39 -0.06; H(l) 4.34 0.56 1.03; H(l) 1.63 -4.08 1.03; H(l) -5.13 2.92 1.03"}}, "notes": ["In RPBE the reactant lies above the free molecule at this structure, so barriers and rates from that state mean little there."], "doubts": ["The barrier to getting through the layer from the gas has no estimate here, and may be what limits this step."], "run_times": ["a search for a fragment's layers with the learned potential PET-MAD (138 atoms): 2,236 s on 16 vCPUs (AMD EPYC).", "anneals by molecular dynamics, and relaxations with a learned potential, and not DFT (116 atoms): 110 s on one shared H100.", "relaxations with a learned potential, and not DFT (116 atoms): 1 s on one shared H100.", "rev-vdW-DF2 relaxation of a slab in our DFT code, 5 runs (116 atoms): 65 to 178 s each on 16 vCPUs (AMD EPYC, Intel Xeon).", "rev-vdW-DF2 single point on a slab in our DFT code, with a search for lower electronic states, 3 runs (116 atoms): 39 to 868 s each on 16 vCPUs (AMD EPYC).", "a search for a fragment's poses with the learned potential PET-MAD (127 atoms): 1,724 s on 16 vCPUs (Intel Xeon).", "a search for a step's saddles with the learned potential PET-MAD, 2 runs (127 to 143 atoms): 1,337 to 2,015 s each on 16 vCPUs (Intel Xeon).", "a search for a fragment's poses among spectators with the learned potential PET-MAD (143 atoms): 529 s on 16 vCPUs (AMD EPYC).", "rev-vdW-DF2 search for a saddle and its ends in our DFT code, with the learned potential PET-MAD choosing the steps (143 atoms): 3,932 s on 16 vCPUs (AMD EPYC).", "r²SCAN+rVV10 single point on a slab in our DFT code, with a search for lower electronic states, 2 runs (116 to 143 atoms): 326 to 680 s each on 16 vCPUs (AMD EPYC).", "optB88-vdW single point on a slab in our DFT code, with a search for lower electronic states, 2 runs (116 to 143 atoms): 128 to 284 s each on 16 vCPUs (AMD EPYC, Intel Xeon).", "RPBE single point on a slab in our DFT code, with a search for lower electronic states, 2 runs (116 to 143 atoms): 71 to 153 s each on 16 vCPUs (AMD EPYC).", "a run of our DFT code that needed more memory (143 atoms): 1,540 s on 16 vCPUs (AMD EPYC).", "rev-vdW-DF2 single point on a slab in our DFT code, with a search for lower electronic states (143 atoms): 633 s on 32 vCPUs (AMD EPYC).", "rev-vdW-DF2 force constants of an adsorbate by finite differences in our DFT code, 5 runs (143 atoms): 1,164 to 4,233 s each on 16 vCPUs (AMD EPYC, Intel Xeon)."]}